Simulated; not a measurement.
{"formula": "VNiZn2", "space_group": "P4mm", "property": "plasma frequency and Fermi velocity", "method": {"name": "r²SCAN", "program": "The DFT code and BoltzTraP2 26.3.1", "known_error": "In our tests on 28 metals, its plasma frequencies missed the measured ones by 13% in the median and were mostly too high, most of all in the magnets Fe and FeSn, at 1.7 and 2.6 times the measured."}, "notes": ["BoltzTraP2 interpolated the bands from 525 irreducible k-points. The sums over the Fermi surface are at 300 K, without spin–orbit coupling. The plasma frequency is Drude's, unscreened. All electrons are taken to have one mean free path λ, which isn't calculated. Correlations that make electrons heavier are left out.", "These are the figures of the magnetic order that is given, and can change much with that order."], "caution": "The crystal's structure or ground state is in some doubt; see the notes after the results.", "structure": {"cell": {"a": 2.638, "c": 7.336}, "sites": [["V", "1a", 0, 0, 0], ["Ni", "1b", 0.5, 0.5, 0.2352], ["Zn", "1a", 0, 0, 0.4627], ["Zn", "1b", 0.5, 0.5, 0.7314]], "relaxed_in": "r²SCAN", "starting_structure": "a calculated one from the Alexandria database"}, "values": {"plasma_frequency_eV": 3.61, "rms_fermi_velocity_1e5_m_per_s": 4.17, "resistivity_times_mean_free_path_1e-16_ohm_m2": 18.2, "lowest_plasma_frequency_eV": 3.41, "highest_plasma_frequency_eV": 3.7, "resistivity_times_mean_free_path_along_best_axis_1e-16_ohm_m2": 16.0, "resistivity_times_mean_free_path_along_worst_axis_1e-16_ohm_m2": 25.2}, "ground_state": {"method": "r²SCAN", "program": "dft", "energy_above_hull_meV_per_atom": 51, "magnetic_order": "antiferromagnetic"}, "notes_on_the_results": {"notes": ["The plasma frequency is 3.70 eV in the ab plane and 3.41 along c, with a root mean square of 3.61. On their own k-mesh, these sums have 0.37 states per eV and atom at the Fermi level.", "The resistivity times λ is 16.0 × 10⁻¹⁶ Ω m² in the ab plane and 25.2 along c, with a harmonic mean of 18.2.", "The remaining notes are on the crystal's structure and ground state.", "Only some starts reach its moments, and DFT often gives such a metal moments that the real one lacks, so this one's may not be real."]}, "run_times": {"this_property": ["r²SCAN single point with band energies, 5 runs (8 atoms, 1,125 k-points, spin-polarised): from 15 s (bands at 180 k-points) to 42 s (bands at 525 k-points) on 16 vCPUs (AMD EPYC), summing to 2.3 min.", "BoltzTraP2, band interpolation and Boltzmann transport, 3 runs (8 atoms, 12 bands): from 9 s (180 irreducible k-points) to 10 s (525 irreducible k-points) on 4 vCPUs (AMD EPYC), summing to 29 s.", "Together these used 39 vCPU-minutes."]}}